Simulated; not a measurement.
{"formula": "SrSnS3", "space_group": "R-3", "property": "refractive index and optical absorption", "method": {"name": "r²SCAN+rVV10 by independent particles, moved to HSE06's gap, without excitons, local fields, phonons or spin–orbit coupling", "program": "dft", "known_error": "In our tests on 54 crystals with direct gaps over 1.2 eV, it missed the refractive index measured below the gap by 3% on average, while Abbe numbers were about a quarter too high, and absorption near the edge was often only half the measured."}, "notes": ["The onsets share the error of HSE06's gap. In our tests on 150 semiconductors to which it gave 1 to 4 eV, HSE06 missed the measured gap by 0.3 eV on average, and was up to about 1 eV too narrow in ionic ones.", "Coordinates of k are in the reciprocal axes of the conventional cell.", "The remaining notes are on the crystal's structure and ground state.", "The gap in r²SCAN+rVV10 is typically 20 to 30% too narrow, by our tests."], "caution": "The crystal's structure or ground state is in some doubt; see the notes after the results.", "values": {"refractive_index_at_long_wavelengths": 2.41, "electronic_permittivity": 5.78, "refractive_index_at_589_nm": 2.58, "refractive_index_at_589_nm_by_polarisation": {"across c": 2.62, "along c": 2.5}, "birefringence_at_long_wavelengths": 0.075, "birefringence_at_589_nm": 0.112, "abbe_number": 8.9, "onset_of_direct_absorption_at_1_per_μm_eV": 2.95, "onset_above_band_gap_eV": 0.37, "onset_of_direct_absorption_at_10_per_μm_eV": 3.11, "direct_absorption_at_589_nm_per_μm": 0, "efficiency_of_an_ideal_solar_cell_0.5_μm_thick_by_direct_absorption_percent": 5.2}, "structure": {"cell": {"a": 6.787, "c": 19.294}, "sites": [["Sr", "6c", 0, 0, 0.1381], ["Sn", "6c", 0, 0, 0.3393], ["S", "18f", 0.0118, 0.3946, 0.9233]], "relaxed_in": "r²SCAN+rVV10", "starting_structure": "a calculated one from the Alexandria database"}, "ground_state": {"method": "r²SCAN+rVV10", "program": "dft", "energy_above_hull_meV_per_atom": 99, "magnetic_order": "none"}, "notes_on_the_results": {"notes": ["Every transition is moved up by 0.61 eV, which makes the least direct gap 2.79 eV, as in HSE06. The band gap in HSE06 is 2.58 eV, and without phonons nothing is absorbed between the two.", "The transition across r²SCAN+rVV10's least direct gap, at a point near k = (0.05, 0.02, 1.5), is weak: its Kane energy 2|p|²/m is 0.21 eV, as a mean over polarisations (0.32 across c and 0.00 along c). That is summed over the 2 transitions within about 0.03 eV of the lowest. The first transition at that point whose mean Kane energy is 1 eV or more lies 0.89 eV higher.", "The polarisations' onsets lie close together: their spread, from where one reaches 1 per μm to where all do, is 0.03 eV.", "Up to 10 eV, the mean ε₂, smoothed by 0.1 eV, has peaks of 5.5 at 3.7 eV and 12 at 5.9 eV.", "Sunlight (AM1.5G) offers 5.3 mA/cm² above the band gap of 2.58 eV, of which a film 500 nm thick on a mirror, with no reflection at its front, absorbs 2.5 by direct transitions. With only the radiative loss of a perfect absorber with that gap, a film's efficiency would be 5.2%.", "The remaining notes are on the crystal's structure and ground state.", "The crystal lies 99 meV per atom above another structure of this formula, one from the Materials Project in space group Pnma."]}, "run_times": {"this_property": ["HSE06 single point with band energies (10 atoms, 50 k-points, bands at 5 k-points): 19 s on 16 vCPUs (Intel Xeon).", "r²SCAN+rVV10 single point with independent-particle optics (10 atoms, 4×4×4 k-mesh, 99 bands, k·p interpolation between the k-points): 94 s on 4 vCPUs (Intel Xeon).", "r²SCAN+rVV10 single point with independent-particle optics (10 atoms, 4×4×4 k-mesh, 1 k-point for the optics, 29 empty bands): 48 s on 4 vCPUs (Intel Xeon).", "Together these used 15 vCPU-minutes."]}}